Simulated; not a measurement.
{"material": "Yb₃Ge₅ on 6H-SiC(0001)", "family": "contacts to silicon carbide", "design": {"semiconductor": "6H-SiC", "face": "(0001)", "contact": "Yb3Ge5"}, "name": "Yb₃Ge₅ on 6H-SiC(0001)", "semiconductor": "6H-SiC", "semiconductor_face": "(0001)", "contact": "Yb3Ge5", "contact_structure": "AlB₂ type with ordered vacancies", "contact_space_group": "P-62m", "spin": "none, so any magnetic order is left out", "terminating_element": null, "segregated_element": null, "method": "Periodic cells of alternating semiconductor and contact, each with two interfaces and its own orientation of the contact, which takes the strain. The learned potential PET-MAD chose each cell's endings and arrangement. Our DFT code then relaxed all but the semiconductor's middle in r²SCAN (PAW, 480 eV). A barrier joins r²SCAN's Fermi level to the bulk's HSE06 band edges through the electrostatic potential in that middle, with spin–orbit coupling in the valence edge. It is the named face's, and the interface energy is the mean of that face's and the opposite one's. The interface energy is against the bulk semiconductor and the strained contact, whose strain energy is the learned potential's, at the chemical potentials given, which are in the middle of any range that is left free, and against the pure element for any added atoms. That with no reservoir has each cell at the potentials that favour it least, of those that the two crystals allow. A relaxation has settled once its forces are under 0.12 eV/Å and the next step promises under 0.03 eV, or once they are under 0.35 eV/Å and two steps have gained under 0.03 eV.", "check_against_measurements": {"summary": "This method failed its comparison with measurements on such contacts. Against 8 published barriers of cleanly laid or reacted contacts on bare 6H-SiC, it was 0.39 eV off (root mean square), and 0.18 eV too high on average. Seven more, on oxygen-covered 3C-SiC, were 0.71 eV too low. Over all 15, the difference between two contacts was 0.51 eV off, which is worse than the 0.41 eV of predicting none, and had the right sign in only 12 of 23 pairs that differ by 0.2 eV or more. Most compounds, and interface energies, are unchecked. The calculated gaps are 0.11 to 0.14 eV under the measured ones in Hara's thesis (Kyoto University). So these values are this method's, and aren't known to be a real contact's.", "properties": {}}, "notes": ["on this polar face the barrier is rough, as the potential's slope in the semiconductor's middle is followed in a straight line to the face", "every interface is clean and at 0 K; the search lets the outer 3 to 4 Å of each crystal mix, which for a reactive metal can take up most or all of the contact, as that may be only 11 Å thick", "the search is short and can miss the lowest arrangement, and the barriers have no image lowering or band bending", "the k-mesh is shifted to leave out the zone's centre, so states at a band's very edge aren't sampled; a negative barrier means that the Fermi level lies in the band, and its size is rough", "VASP supplied the band edges' small steps from the k-mesh to the true extrema, and the spin–orbit shift", "the search could add or remove outer atoms, so the element that meets the contact needn't be the one that usually ends this face"], "caution": "Some of these results are doubtful; see the notes after them.", "electron_barrier_eV": 1.02, "hole_barrier_eV": 1.89, "hse06_band_gap_eV": 2.91, "interface_energy_J_per_m2": 1.97, "interface_energy_with_no_reservoir_J_per_m2": 2.03, "values_are": "means over the cells", "cells_without_a_result": 0, "barrier_standard_error_eV": 0.31, "barrier_standard_error_is": "from these cells' scatter", "chemical_potentials_against_the_elements_eV": {"Si": -0.36, "C": -0.36, "Yb": -0.88, "Ge": -0.53}, "cells": [{"contact_face": "(11-21)", "contact_strains_percent": [3.4, -1.5], "area_angstrom2": 65.6, "formula": "C72Ge24Si72Yb15", "electron_barrier_eV": 0.7, "hole_barrier_eV": 2.2, "interface_energy_J_per_m2": 1.93, "rough_electron_barrier_at_the_opposite_face_eV": 1.78, "k_mesh": [4, 4, 1], "largest_force_eV_per_angstrom": 0.093, "relaxation_settled": true, "thickest_mixed_layer_angstrom": 0.0, "contact_atoms": 39, "contact_atoms_over_3.6_angstrom_from_the_semiconductors": 25, "structure_from_the_learned_potential": {"lattice_angstrom": [[-1.538, 7.993, 0.0], [-7.692, -2.664, 0.0], [3.52, 1.794, 36.944]], "species": ["Yb", "Yb", "Yb", "Ge", "Ge", "Ge", "Yb", "Ge", "Yb", "Ge", "Yb", "Ge", "C", "C", "C", "C", "C", "C", "C", "C", "Si", "Si", "Si", "Si", "Si", "Si", "Si", "Si", "C", "C", "C", "C", "C", "C", "C", "C", "Si", "Si", "Si", "Si", "Si", "Si", "Si", "Si", "C", "C", "C", "C", "C", "C", "C", "C", "Si", "Si", "Si", "Si", "Si", "Si", "Si", "Si", "C", "C", "C", "C", "C", "C", "C", "C", "Si", "Si", "Si", "Si", "Si", "Si", "Si", "Si", "C", "C", "C", "C", "C", "C", "C", "C", "Si", "Si", "Si", "Si", "Si", "Si", "Si", "Si", "C", "C", "C", "C", "C", "C", "C", "C", "Si", "Si", "Si", "Si", "Si", "Si", "Si", "Si", "C", "C", "C", "C", "C", "C", "C", "C", "Si", "Si", "Si", "Si", "Si", "Si", "Si", "Si", "C", "C", "C", "C", "C", "C", "C", "C", "Si", "Si", "Si", "Si", "Si", "Si", "Si", "Si", "C", "C", "C", "C", "C", "C", "C", "C", "Si", "Si", "Si", "Si", "Si", "Si", "Si", "Si", "Ge", "Ge", "Ge", "Ge", "Ge", "Yb", "Yb", "Yb", "Ge", "Yb", "Yb", "Yb", "Ge", "Ge", "Ge", "Ge", "Ge", "Ge", "Ge", "Yb", "Yb", "Yb", "Ge", "Ge", "Ge", "Ge", "Ge"], "cartesian_positions_angstrom": [[-1.42, 3.229, -15.367], [-3.361, -0.074, -15.131], [-6.861, 4.51, -15.188], [-6.322, 1.627, -14.616], [-3.749, 5.061, -14.365], [-0.333, 0.367, -14.261], [-1.172, 5.225, -12.517], [-2.01, 0.883, -12.42], [-4.398, 2.807, -12.393], [-4.739, 6.412, -12.359], [-6.253, -0.286, -12.363], [-6.852, 4.862, -12.026], [-7.716, 0.879, -10.478], [-4.655, 0.899, -10.457], [-1.558, 0.864, -10.435], [-6.167, 3.644, -10.404], [-6.104, -1.864, -10.38], [-3.084, 3.557, -10.372], [-4.581, 6.243, -10.351], [-1.516, 6.187, -10.269], [-6.201, 1.782, -9.865], [-7.715, -0.892, -9.852], [-3.113, 1.782, -9.802], [-3.023, 7.088, -9.786], [-4.597, -0.856, -9.771], [-4.578, 4.464, -9.759], [-1.553, 4.398, -9.752], [-7.737, 4.402, -9.648], [-7.692, -0.901, -7.924], [-6.162, 1.794, -7.92], [-3.083, 1.766, -7.887], [-4.617, -0.882, -7.875], [-3.08, 7.114, -7.865], [-4.618, 4.453, -7.861], [-1.532, 4.422, -7.842], [-7.687, 4.437, -7.791], [-6.162, 0.011, -7.28], [-4.62, 2.665, -7.264], [-1.543, 2.65, -7.255], [-3.068, 5.33, -7.241], [-3.078, 0.002, -7.243], [-0.008, 0.002, -7.231], [-7.692, 2.649, -7.226], [-6.149, 5.338, -7.224], [-6.159, 0.003, -5.366], [-7.691, 2.66, -5.331], [-3.08, -0.001, -5.343], [-4.617, 2.663, -5.354], [-6.15, 5.335, -5.331], [-0.005, 0.005, -5.336], [-1.538, 2.654, -5.35], [-3.076, 5.33, -5.341], [-7.692, -0.886, -4.724], [-1.539, 4.435, -4.725], [-4.619, -0.883, -4.726], [-6.152, 1.775, -4.726], [-7.692, 4.441, -4.723], [-3.08, 7.105, -4.722], [-3.078, 1.775, -4.727], [-4.613, 4.44, -4.724], [-7.692, -0.888, -2.831], [-1.538, 4.441, -2.831], [-4.615, -0.888, -2.831], [-6.153, 1.776, -2.831], [-7.692, 4.441, -2.831], [-3.077, 7.105, -2.831], [-3.077, 1.776, -2.831], [-4.615, 4.441, -2.831], [-1.538, 0.888, -2.204], [-3.077, 3.553, -2.204], [-6.153, -1.776, -2.204], [-7.692, 0.888, -2.204], [-1.538, 6.217, -2.204], [-4.615, 6.217, -2.204], [-4.615, 0.888, -2.204], [-6.153, 3.553, -2.204], [-1.538, 0.888, -0.317], [-3.077, 3.553, -0.317], [-6.153, -1.776, -0.317], [-7.692, 0.888, -0.317], [-1.538, 6.217, -0.317], [-4.615, 6.217, -0.317], [-4.615, 0.888, -0.317], [-6.153, 3.553, -0.317], [-6.153, 0.0, 0.314], [-7.692, 2.664, 0.314], [-3.077, 0.0, 0.314], [-4.615, 2.664, 0.314], [-6.153, 5.329, 0.314], [0.0, 0.0, 0.314], [-1.538, 2.664, 0.314], [-3.077, 5.329, 0.314], [-6.153, 0.0, 2.206], [-7.692, 2.664, 2.206], [-3.077, 0.0, 2.206], [-4.615, 2.664, 2.206], [-6.153, 5.329, 2.206], [0.0, 0.0, 2.206], [-1.538, 2.664, 2.206], [-3.077, 5.329, 2.206], [-1.538, 0.888, 2.831], [-3.077, 3.553, 2.831], [-6.153, -1.776, 2.831], [-7.692, 0.888, 2.831], [-1.538, 6.217, 2.831], [-4.615, 6.217, 2.831], [-4.615, 0.888, 2.831], [-6.153, 3.553, 2.831], [-1.543, 0.886, 4.73], [-3.078, 3.554, 4.726], [-6.158, -1.773, 4.712], [-7.692, 0.895, 4.73], [-1.536, 6.216, 4.721], [-4.614, 6.21, 4.729], [-4.613, 0.888, 4.721], [-6.146, 3.557, 4.729], [-7.696, -0.885, 5.339], [-1.546, 4.443, 5.351], [-4.62, -0.891, 5.332], [-6.144, 1.78, 5.347], [-7.691, 4.448, 5.333], [-3.074, 7.096, 5.347], [-3.082, 1.782, 5.351], [-4.607, 4.436, 5.367], [-7.69, 4.452, 7.213], [-4.623, -0.893, 7.213], [-7.698, -0.883, 7.228], [-1.548, 4.443, 7.254], [-3.083, 1.786, 7.255], [-6.137, 1.781, 7.247], [-3.072, 7.091, 7.248], [-4.599, 4.433, 7.294], [-7.689, 2.675, 7.814], [-3.084, -0.006, 7.816], [-1.534, 2.663, 7.874], [-6.159, -0.003, 7.848], [-9.229, 5.338, 7.849], [-6.152, 5.33, 7.853], [-3.068, 5.331, 7.93], [-4.612, 2.658, 7.931], [-7.691, 2.687, 9.669], [-3.095, -0.011, 9.671], [-1.521, 2.655, 9.779], [-6.164, -0.006, 9.738], [-7.691, -2.65, 9.741], [-6.156, 5.331, 9.749], [-3.058, 5.337, 9.952], [-4.613, 2.645, 9.955], [-3.094, 7.198, 10.399], [-6.243, 1.746, 10.399], [-1.437, 4.417, 10.418], [-3.004, 1.702, 10.419], [-7.703, 4.442, 10.325], [-4.623, -0.877, 10.325], [-4.655, 4.466, 10.51], [-7.668, -0.898, 10.468], [-7.626, 1.514, 12.522], [-2.05, 0.521, 12.526], [-5.189, 4.777, 12.917], [-4.174, -0.863, 12.715], [-7.488, 4.048, 12.716], [-4.658, 2.01, 13.408], [-2.525, 5.694, 13.424], [-7.097, -1.235, 13.581], [-2.538, 3.242, 15.518], [-5.317, 4.841, 16.197], [-1.778, 0.38, 16.264], [-7.378, 1.354, 16.228], [-2.334, 5.52, 16.649], [-4.413, 1.916, 16.608], [-8.194, 4.219, 15.458], [-4.662, -0.357, 15.45], [1.176, 1.106, 16.721], [-5.665, 2.799, 18.586], [-3.736, 6.114, 18.643], [-2.672, 3.287, 18.991], [-8.258, 4.204, 18.99], [-4.666, -0.266, 18.974], [-7.354, 1.001, 19.311], [-1.527, 0.474, 19.381], [-6.296, 5.476, 21.161], [-2.89, 1.066, 21.419], [-0.874, 4.659, 21.296]]}, "structure_relaxed_in_r2scan": {"lattice_angstrom": [[-1.538, 7.993, 0.0], [-7.692, -2.664, 0.0], [3.404, 1.799, 36.045]], "species": ["Yb", "Yb", "Yb", "Ge", "Ge", "Ge", "Yb", "Ge", "Yb", "Ge", "Yb", "Ge", "C", "C", "C", "C", "C", "C", "C", "C", "Si", "Si", "Si", "Si", "Si", "Si", "Si", "Si", "C", "C", "C", "C", "C", "C", "C", "C", "Si", "Si", "Si", "Si", "Si", "Si", "Si", "Si", "C", "C", "C", "C", "C", "C", "C", "C", "Si", "Si", "Si", "Si", "Si", "Si", "Si", "Si", "C", "C", "C", "C", "C", "C", "C", "C", "Si", "Si", "Si", "Si", "Si", "Si", "Si", "Si", "C", "C", "C", "C", "C", "C", "C", "C", "Si", "Si", "Si", "Si", "Si", "Si", "Si", "Si", "C", "C", "C", "C", "C", "C", "C", "C", "Si", "Si", "Si", "Si", "Si", "Si", "Si", "Si", "C", "C", "C", "C", "C", "C", "C", "C", "Si", "Si", "Si", "Si", "Si", "Si", "Si", "Si", "C", "C", "C", "C", "C", "C", "C", "C", "Si", "Si", "Si", "Si", "Si", "Si", "Si", "Si", "C", "C", "C", "C", "C", "C", "C", "C", "Si", "Si", "Si", "Si", "Si", "Si", "Si", "Si", "Ge", "Ge", "Ge", "Ge", "Ge", "Yb", "Yb", "Yb", "Ge", "Yb", "Yb", "Yb", "Ge", "Ge", "Ge", "Ge", "Ge", "Ge", "Ge", "Yb", "Yb", "Yb", "Ge", "Ge", "Ge", "Ge", "Ge"], "cartesian_positions_angstrom": [[-1.434, 3.097, -14.921], [-3.243, -0.096, -14.878], [-6.746, 4.604, -14.846], [-6.41, 1.69, -14.262], [-3.678, 5.026, -14.207], [-0.23, 0.31, -14.17], [-1.182, 5.078, -12.381], [-1.777, 1.265, -12.442], [-4.431, 2.776, -12.19], [-4.891, 6.396, -12.392], [-6.224, -0.252, -12.153], [-6.941, 4.763, -12.001], [-7.709, 0.882, -10.454], [-4.664, 0.9, -10.452], [-1.552, 0.881, -10.444], [-6.16, 3.627, -10.382], [-6.117, -1.862, -10.367], [-3.079, 3.557, -10.374], [-4.591, 6.238, -10.398], [-1.501, 6.176, -10.309], [-6.2, 1.786, -9.823], [-7.729, -0.894, -9.814], [-3.101, 1.767, -9.792], [-3.025, 7.09, -9.838], [-4.59, -0.864, -9.767], [-4.582, 4.475, -9.757], [-1.55, 4.39, -9.719], [-7.729, 4.397, -9.636], [-7.69, -0.898, -7.901], [-6.162, 1.794, -7.895], [-3.081, 1.766, -7.884], [-4.615, -0.886, -7.875], [-3.078, 7.113, -7.898], [-4.616, 4.456, -7.862], [-1.534, 4.426, -7.833], [-7.69, 4.435, -7.791], [-6.157, 0.009, -7.268], [-4.617, 2.667, -7.259], [-1.542, 2.652, -7.246], [-3.072, 5.338, -7.245], [-3.073, -0.002, -7.252], [-0.011, -0.0, -7.236], [-7.691, 2.652, -7.215], [-6.15, 5.336, -7.224], [-6.157, 0.001, -5.358], [-7.69, 2.659, -5.326], [-3.078, -0.002, -5.348], [-4.615, 2.665, -5.353], [-6.151, 5.334, -5.333], [-0.006, 0.003, -5.339], [-1.54, 2.656, -5.345], [-3.075, 5.334, -5.344], [-7.693, -0.888, -4.724], [-1.54, 4.438, -4.723], [-4.616, -0.885, -4.725], [-6.151, 1.775, -4.724], [-7.693, 4.442, -4.722], [-3.08, 7.107, -4.721], [-3.079, 1.773, -4.727], [-4.613, 4.442, -4.724], [-7.692, -0.888, -2.831], [-1.538, 4.441, -2.831], [-4.615, -0.888, -2.831], [-6.153, 1.776, -2.831], [-7.692, 4.441, -2.831], [-3.077, 7.105, -2.831], [-3.077, 1.776, -2.831], [-4.615, 4.441, -2.831], [-1.538, 0.888, -2.204], [-3.077, 3.553, -2.204], [-6.153, -1.776, -2.204], [-7.692, 0.888, -2.204], [-1.538, 6.217, -2.204], [-4.615, 6.217, -2.204], [-4.615, 0.888, -2.204], [-6.153, 3.553, -2.204], [-1.538, 0.888, -0.317], [-3.077, 3.553, -0.317], [-6.153, -1.776, -0.317], [-7.692, 0.888, -0.317], [-1.538, 6.217, -0.317], [-4.615, 6.217, -0.317], [-4.615, 0.888, -0.317], [-6.153, 3.553, -0.317], [-6.153, 0.0, 0.314], [-7.692, 2.664, 0.314], [-3.077, 0.0, 0.314], [-4.615, 2.664, 0.314], [-6.153, 5.329, 0.314], [0.0, 0.0, 0.314], [-1.538, 2.664, 0.314], [-3.077, 5.329, 0.314], [-6.153, 0.0, 2.206], [-7.692, 2.664, 2.206], [-3.077, 0.0, 2.206], [-4.615, 2.664, 2.206], [-6.153, 5.329, 2.206], [0.0, 0.0, 2.206], [-1.538, 2.664, 2.206], [-3.077, 5.329, 2.206], [-1.538, 0.888, 2.831], [-3.077, 3.553, 2.831], [-6.153, -1.776, 2.831], [-7.692, 0.888, 2.831], [-1.538, 6.217, 2.831], [-4.615, 6.217, 2.831], [-4.615, 0.888, 2.831], [-6.153, 3.553, 2.831], [-1.539, 0.883, 4.732], [-3.073, 3.551, 4.729], [-6.154, -1.776, 4.715], [-7.688, 0.891, 4.732], [-1.533, 6.213, 4.724], [-4.611, 6.208, 4.731], [-4.609, 0.886, 4.724], [-6.143, 3.553, 4.731], [-7.691, -0.888, 5.347], [-1.54, 4.44, 5.356], [-4.616, -0.894, 5.338], [-6.14, 1.777, 5.352], [-7.686, 4.444, 5.338], [-3.07, 7.093, 5.351], [-3.076, 1.778, 5.356], [-4.603, 4.434, 5.369], [-7.684, 4.446, 7.219], [-4.615, -0.898, 7.219], [-7.689, -0.889, 7.235], [-1.538, 4.436, 7.26], [-3.073, 1.779, 7.259], [-6.134, 1.776, 7.25], [-3.067, 7.088, 7.25], [-4.594, 4.43, 7.301], [-7.682, 2.671, 7.833], [-3.077, -0.01, 7.831], [-1.523, 2.656, 7.895], [-6.151, -0.009, 7.863], [-9.222, 5.332, 7.864], [-6.149, 5.326, 7.865], [-3.056, 5.328, 7.931], [-4.604, 2.647, 7.931], [-7.68, 2.675, 9.694], [-3.08, -0.014, 9.691], [-1.506, 2.646, 9.798], [-6.148, -0.011, 9.746], [-7.68, -2.663, 9.746], [-6.15, 5.327, 9.761], [-3.049, 5.332, 9.954], [-4.603, 2.638, 9.952], [-3.074, 7.194, 10.41], [-6.228, 1.729, 10.41], [-1.434, 4.402, 10.436], [-2.99, 1.706, 10.435], [-7.698, 4.436, 10.338], [-4.611, -0.88, 10.337], [-4.648, 4.459, 10.508], [-7.652, -0.91, 10.525], [-7.615, 1.506, 12.578], [-2.038, 0.509, 12.577], [-5.174, 4.763, 12.928], [-4.185, -0.855, 12.756], [-7.505, 4.047, 12.761], [-4.683, 2.009, 13.23], [-2.544, 5.714, 13.236], [-7.101, -1.236, 13.521], [-2.463, 3.203, 15.167], [-5.471, 4.93, 15.98], [-1.948, 0.35, 15.887], [-7.428, 1.515, 15.869], [-2.508, 5.522, 16.254], [-4.499, 2.071, 16.247], [-8.337, 4.35, 15.367], [-4.861, -0.29, 15.362], [0.836, 1.307, 16.68], [-5.716, 2.989, 18.343], [-3.914, 6.112, 18.338], [-2.711, 3.326, 18.492], [-8.41, 4.104, 18.592], [-4.669, -0.097, 18.592], [-7.383, 1.003, 18.816], [-1.501, 0.541, 18.854], [-6.109, 5.282, 20.286], [-2.95, 1.162, 20.808], [-1.014, 4.601, 20.759]]}}, {"contact_face": "(10-10)", "contact_strains_percent": [2.6, -2.7], "area_angstrom2": 57.4, "formula": "C63Ge26Si63Yb16", "electron_barrier_eV": 1.33, "hole_barrier_eV": 1.58, "interface_energy_J_per_m2": 2.02, "rough_electron_barrier_at_the_opposite_face_eV": 2.21, "k_mesh": [4, 4, 1], "largest_force_eV_per_angstrom": 0.04, "relaxation_settled": true, "thickest_mixed_layer_angstrom": 0.0, "contact_atoms": 42, "contact_atoms_over_3.6_angstrom_from_the_semiconductors": 31, "structure_from_the_learned_potential": {"lattice_angstrom": [[-1.538, 7.993, 0.0], [-6.153, -5.329, 0.0], [2.57, 2.015, 40.599]], "species": ["Yb", "Ge", "Ge", "Ge", "Ge", "Yb", "Yb", "Yb", "Ge", "C", "C", "C", "C", "C", "C", "C", "Si", "Si", "Si", "Si", "Si", "Si", "Si", "C", "C", "C", "C", "C", "C", "C", "Si", "Si", "Si", "Si", "Si", "Si", "Si", "C", "C", "C", "C", "C", "C", "C", "Si", "Si", "Si", "Si", "Si", "Si", "Si", "C", "C", "C", "C", "C", "C", "C", "Si", "Si", "Si", "Si", "Si", "Si", "Si", "C", "C", "C", "C", "C", "C", "C", "Si", "Si", "Si", "Si", "Si", "Si", "Si", "C", "C", "C", "C", "C", "C", "C", "Si", "Si", "Si", "Si", "Si", "Si", "Si", "C", "C", "C", "C", "C", "C", "C", "Si", "Si", "Si", "Si", "Si", "Si", "Si", "C", "C", "C", "C", "C", "C", "C", "Si", "Si", "Si", "Si", "Si", "Si", "Si", "C", "C", "C", "C", "C", "C", "C", "Si", "Si", "Si", "Si", "Si", "Si", "Si", "Ge", "Ge", "Ge", "Ge", "Ge", "Yb", "Yb", "Yb", "Ge", "Ge", "Yb", "Ge", "Ge", "Ge", "Ge", "Yb", "Yb", "Yb", "Yb", "Ge", "Ge", "Ge", "Ge", "Yb", "Yb", "Ge", "Ge", "Ge", "Ge", "Ge", "Ge", "Yb", "Yb"], "cartesian_positions_angstrom": [[-4.733, -2.783, -14.734], [-4.478, 0.349, -14.503], [-1.712, 2.733, -14.393], [-6.439, 2.042, -14.438], [-3.122, 4.847, -14.386], [-1.743, -0.319, -12.678], [-6.662, -0.33, -12.456], [-4.271, 2.702, -12.385], [-4.575, -2.644, -11.718], [-4.638, 0.908, -10.451], [-1.564, 6.206, -10.443], [-6.121, 3.652, -10.396], [-1.548, 0.848, -10.374], [-3.143, -1.802, -10.373], [-6.079, -1.811, -10.366], [-3.066, 3.535, -10.343], [-6.183, 1.791, -9.896], [-1.538, -0.915, -9.807], [-3.064, 1.747, -9.808], [-1.562, 4.428, -9.809], [-6.208, -3.591, -9.769], [-4.612, -0.808, -9.74], [-4.549, 4.431, -9.702], [-6.161, 1.796, -7.922], [-1.551, -0.909, -7.875], [-1.522, 4.437, -7.881], [-3.083, 1.767, -7.864], [-6.16, -3.558, -7.857], [-4.615, -0.871, -7.844], [-4.61, 4.441, -7.821], [-1.543, 7.986, -7.262], [-6.156, 0.021, -7.261], [-4.621, 2.653, -7.253], [-1.546, 2.66, -7.249], [-4.623, -2.66, -7.243], [-3.072, 0.002, -7.237], [-3.065, 5.323, -7.235], [-4.619, -2.662, -5.339], [-6.156, 0.008, -5.349], [-3.073, -0.002, -5.335], [-4.62, 2.659, -5.343], [-0.003, -0.003, -5.349], [-1.541, 2.666, -5.342], [-3.073, 5.327, -5.335], [-6.156, -3.554, -4.73], [-1.536, 4.441, -4.726], [-4.617, -0.885, -4.728], [-6.156, 1.778, -4.726], [-1.537, -0.89, -4.724], [-3.078, 1.776, -4.727], [-4.617, 4.438, -4.729], [-6.153, -3.553, -2.831], [-1.538, 4.441, -2.831], [-4.615, -0.888, -2.831], [-6.153, 1.776, -2.831], [-1.538, -0.888, -2.831], [-3.077, 1.776, -2.831], [-4.615, 4.441, -2.831], [-1.538, 0.888, -2.204], [-3.077, 3.553, -2.204], [-6.153, -1.776, -2.204], [-1.538, 6.217, -2.204], [-3.077, -1.776, -2.204], [-4.615, 0.888, -2.204], [-6.153, 3.553, -2.204], [-1.538, 0.888, -0.317], [-3.077, 3.553, -0.317], [-6.153, -1.776, -0.317], [-1.538, 6.217, -0.317], [-3.077, -1.776, -0.317], [-4.615, 0.888, -0.317], [-6.153, 3.553, -0.317], [-4.615, -2.664, 0.314], [-6.153, 0.0, 0.314], [-3.077, 0.0, 0.314], [-4.615, 2.664, 0.314], [0.0, 0.0, 0.314], [-1.538, 2.664, 0.314], [-3.077, 5.329, 0.314], [-4.615, -2.664, 2.206], [-6.153, 0.0, 2.206], [-3.077, 0.0, 2.206], [-4.615, 2.664, 2.206], [0.0, 0.0, 2.206], [-1.538, 2.664, 2.206], [-3.077, 5.329, 2.206], [-1.538, 0.888, 2.831], [-3.077, 3.553, 2.831], [-6.153, -1.776, 2.831], [-1.538, 6.217, 2.831], [-3.077, -1.776, 2.831], [-4.615, 0.888, 2.831], [-6.153, 3.553, 2.831], [-1.536, 0.891, 4.724], [-3.079, 3.554, 4.724], [-6.153, -1.776, 4.722], [-1.538, 6.219, 4.719], [-3.076, -1.778, 4.723], [-4.615, 0.885, 4.723], [-6.152, 3.554, 4.722], [-6.148, -3.55, 5.35], [-1.54, 4.443, 5.343], [-4.614, -0.893, 5.349], [-6.153, 1.777, 5.344], [-1.538, -0.887, 5.344], [-3.079, 1.776, 5.346], [-4.618, 4.442, 5.354], [-1.54, -0.887, 7.232], [-1.539, 4.447, 7.231], [-6.154, 1.778, 7.234], [-3.082, 1.777, 7.238], [-6.142, -3.548, 7.246], [-4.613, -0.895, 7.247], [-4.62, 4.442, 7.254], [-1.534, 2.667, 7.845], [-6.149, 0.004, 7.853], [-1.544, 7.994, 7.861], [-3.074, -0.003, 7.86], [-3.08, 5.334, 7.868], [-4.622, 2.665, 7.876], [-4.61, -2.664, 7.905], [-1.528, 2.667, 9.726], [-0.018, 0.004, 9.747], [-6.145, 0.007, 9.748], [-3.08, 5.333, 9.759], [-3.074, -0.004, 9.76], [-4.63, 2.656, 9.788], [-4.597, -2.66, 9.865], [-1.531, 4.443, 10.342], [-3.058, 1.778, 10.346], [-6.182, -3.565, 10.428], [-4.613, -0.848, 10.406], [-6.192, 1.778, 10.405], [-1.541, -0.891, 10.444], [-4.57, 4.417, 10.465], [-1.503, 4.499, 12.699], [-2.864, 1.839, 12.746], [-6.552, 1.62, 12.82], [-4.096, 4.071, 12.926], [-4.728, -0.095, 12.916], [-5.532, -3.239, 13.403], [-1.861, -0.971, 13.61], [-4.574, 2.015, 15.362], [-4.352, -1.266, 15.393], [-1.471, 1.39, 15.495], [-1.346, 4.496, 15.605], [-3.802, 4.2, 17.444], [-6.885, 1.588, 17.402], [-2.204, 2.314, 17.658], [-5.22, -0.251, 17.578], [-5.292, -3.358, 17.604], [-2.203, -0.743, 17.634], [-4.543, 1.95, 19.705], [-1.425, 4.62, 19.686], [-4.49, 5.038, 19.732], [-7.598, 2.387, 19.724], [-4.555, -1.081, 19.877], [-1.536, 1.571, 19.958], [-5.257, -3.401, 21.791], [-2.174, -0.778, 21.889], [-3.571, 3.946, 21.855], [-6.663, 1.324, 21.854], [-4.616, -1.176, 23.836], [-1.415, 1.591, 23.772], [-4.614, 4.91, 23.959], [-7.43, 2.47, 23.988], [-1.454, 4.643, 24.003], [-4.432, 1.829, 23.994]]}, "structure_relaxed_in_r2scan": {"lattice_angstrom": [[-1.538, 7.993, 0.0], [-6.153, -5.329, 0.0], [2.594, 2.101, 39.623]], "species": ["Yb", "Ge", "Ge", "Ge", "Ge", "Yb", "Yb", "Yb", "Ge", "C", "C", "C", "C", "C", "C", "C", "Si", "Si", "Si", "Si", "Si", "Si", "Si", "C", "C", "C", "C", "C", "C", "C", "Si", "Si", "Si", "Si", "Si", "Si", "Si", "C", "C", "C", "C", "C", "C", "C", "Si", "Si", "Si", "Si", "Si", "Si", "Si", "C", "C", "C", "C", "C", "C", "C", "Si", "Si", "Si", "Si", "Si", "Si", "Si", "C", "C", "C", "C", "C", "C", "C", "Si", "Si", "Si", "Si", "Si", "Si", "Si", "C", "C", "C", "C", "C", "C", "C", "Si", "Si", "Si", "Si", "Si", "Si", "Si", "C", "C", "C", "C", "C", "C", "C", "Si", "Si", "Si", "Si", "Si", "Si", "Si", "C", "C", "C", "C", "C", "C", "C", "Si", "Si", "Si", "Si", "Si", "Si", "Si", "C", "C", "C", "C", "C", "C", "C", "Si", "Si", "Si", "Si", "Si", "Si", "Si", "Ge", "Ge", "Ge", "Ge", "Ge", "Yb", "Yb", "Yb", "Ge", "Ge", "Yb", "Ge", "Ge", "Ge", "Ge", "Yb", "Yb", "Yb", "Yb", "Ge", "Ge", "Ge", "Ge", "Yb", "Yb", "Ge", "Ge", "Ge", "Ge", "Ge", "Ge", "Yb", "Yb"], "cartesian_positions_angstrom": [[-4.777, -2.758, -14.612], [-4.513, 0.3, -14.328], [-1.662, 2.794, -14.172], [-6.399, 2.065, -14.164], [-3.157, 4.817, -14.091], [-1.826, -0.46, -12.475], [-6.58, -0.287, -12.264], [-4.34, 2.686, -12.174], [-4.57, -2.66, -11.714], [-4.642, 0.897, -10.466], [-1.57, 6.202, -10.457], [-6.104, 3.648, -10.399], [-1.534, 0.832, -10.394], [-3.134, -1.794, -10.389], [-6.083, -1.805, -10.375], [-3.072, 3.526, -10.35], [-6.189, 1.788, -9.865], [-1.524, -0.92, -9.757], [-3.044, 1.73, -9.791], [-1.58, 4.419, -9.788], [-6.197, -3.593, -9.766], [-4.605, -0.823, -9.724], [-4.551, 4.444, -9.685], [-6.159, 1.797, -7.92], [-1.548, -0.91, -7.863], [-1.519, 4.436, -7.882], [-3.081, 1.764, -7.872], [-6.156, -3.558, -7.868], [-4.612, -0.87, -7.846], [-4.604, 4.443, -7.821], [-1.54, 7.99, -7.254], [-6.152, 0.018, -7.255], [-4.616, 2.655, -7.249], [-1.539, 2.658, -7.249], [-4.62, -2.66, -7.238], [-3.073, 0.0, -7.229], [-3.062, 5.32, -7.225], [-4.617, -2.662, -5.341], [-6.154, 0.007, -5.351], [-3.072, -0.002, -5.336], [-4.618, 2.659, -5.346], [0.0, -0.003, -5.35], [-1.539, 2.665, -5.346], [-3.07, 5.326, -5.334], [-6.155, -3.554, -4.726], [-1.534, 4.44, -4.722], [-4.616, -0.886, -4.724], [-6.154, 1.777, -4.723], [-1.535, -0.89, -4.72], [-3.077, 1.776, -4.723], [-4.616, 4.438, -4.725], [-6.153, -3.553, -2.831], [-1.538, 4.441, -2.831], [-4.615, -0.888, -2.831], [-6.153, 1.776, -2.831], [-1.538, -0.888, -2.831], [-3.077, 1.776, -2.831], [-4.615, 4.441, -2.831], [-1.538, 0.888, -2.204], [-3.077, 3.553, -2.204], [-6.153, -1.776, -2.204], [-1.538, 6.217, -2.204], [-3.077, -1.776, -2.204], [-4.615, 0.888, -2.204], [-6.153, 3.553, -2.204], [-1.538, 0.888, -0.317], [-3.077, 3.553, -0.317], [-6.153, -1.776, -0.317], [-1.538, 6.217, -0.317], [-3.077, -1.776, -0.317], [-4.615, 0.888, -0.317], [-6.153, 3.553, -0.317], [-4.615, -2.664, 0.314], [-6.153, 0.0, 0.314], [-3.077, 0.0, 0.314], [-4.615, 2.664, 0.314], [0.0, 0.0, 0.314], [-1.538, 2.664, 0.314], [-3.077, 5.329, 0.314], [-4.615, -2.664, 2.206], [-6.153, 0.0, 2.206], [-3.077, 0.0, 2.206], [-4.615, 2.664, 2.206], [0.0, 0.0, 2.206], [-1.538, 2.664, 2.206], [-3.077, 5.329, 2.206], [-1.538, 0.888, 2.831], [-3.077, 3.553, 2.831], [-6.153, -1.776, 2.831], [-1.538, 6.217, 2.831], [-3.077, -1.776, 2.831], [-4.615, 0.888, 2.831], [-6.153, 3.553, 2.831], [-1.539, 0.886, 4.73], [-3.081, 3.548, 4.73], [-6.156, -1.782, 4.727], [-1.542, 6.214, 4.725], [-3.08, -1.783, 4.728], [-4.618, 0.88, 4.729], [-6.155, 3.548, 4.727], [-6.151, -3.557, 5.357], [-1.541, 4.438, 5.349], [-4.618, -0.899, 5.356], [-6.157, 1.771, 5.352], [-1.543, -0.893, 5.351], [-3.081, 1.769, 5.353], [-4.622, 4.435, 5.359], [-1.546, -0.898, 7.242], [-1.542, 4.436, 7.242], [-6.161, 1.768, 7.248], [-3.084, 1.765, 7.251], [-6.149, -3.561, 7.258], [-4.618, -0.906, 7.259], [-4.625, 4.429, 7.264], [-1.538, 2.654, 7.861], [-6.153, -0.008, 7.866], [-1.554, 7.981, 7.885], [-3.078, -0.017, 7.881], [-3.086, 5.323, 7.88], [-4.626, 2.651, 7.885], [-4.617, -2.677, 7.914], [-1.538, 2.651, 9.747], [-0.026, -0.021, 9.772], [-6.154, -0.011, 9.77], [-3.086, 5.314, 9.768], [-3.077, -0.019, 9.791], [-4.633, 2.636, 9.805], [-4.606, -2.678, 9.889], [-1.548, 4.427, 10.336], [-3.06, 1.76, 10.353], [-6.198, -3.597, 10.476], [-4.618, -0.868, 10.403], [-6.2, 1.764, 10.408], [-1.544, -0.913, 10.522], [-4.572, 4.4, 10.462], [-1.533, 4.504, 12.696], [-2.8, 1.79, 12.765], [-6.534, 1.65, 12.843], [-4.113, 4.066, 12.958], [-4.698, -0.143, 12.969], [-5.44, -3.174, 13.281], [-1.778, -1.025, 13.591], [-4.459, 1.957, 15.243], [-4.245, -1.33, 15.271], [-1.284, 1.344, 15.281], [-1.165, 4.476, 15.458], [-3.801, 4.382, 16.947], [-6.939, 1.756, 16.92], [-2.204, 2.405, 17.332], [-5.219, -0.162, 17.352], [-5.299, -3.245, 17.434], [-2.239, -0.601, 17.432], [-4.526, 2.064, 19.203], [-1.435, 4.706, 19.185], [-4.483, 5.116, 19.29], [-7.588, 2.454, 19.29], [-4.61, -0.921, 19.768], [-1.576, 1.711, 19.78], [-5.134, -3.455, 21.286], [-2.045, -0.826, 21.344], [-3.425, 3.9, 21.3], [-6.509, 1.246, 21.283], [-4.608, -1.042, 23.022], [-1.465, 1.678, 22.921], [-4.521, 5.008, 23.281], [-7.456, 2.45, 23.304], [-1.388, 4.674, 23.396], [-4.448, 1.943, 23.402]]}}], "notes_on_the_results": {"notes": ["the search could add or remove atoms at the chemical potentials given, as if from a reservoir, and the interface energy includes what that gained; had the two crystals been their only source, with pure elements left over, the same cells would give 2.03 J/m², or less if those elements reacted in turn", "the learned potential has this contact's own cell up to 6% from r²SCAN's, so its choice of cells, and the strain energy that the interface energy rests on, are less sure"]}, "run_times": ["structure search with the learned potential PET-MAD, 2 runs (168 to 183 atoms): 895 to 1,179 s each on 16 vCPUs (AMD EPYC).", "r²SCAN relaxation in our DFT code, 2 runs (168 to 183 atoms): 2,093 to 5,206 s each on 16 vCPUs (AMD EPYC).", "r²SCAN single point in our DFT code, 2 runs (168 to 183 atoms): 1,961 to 2,347 s each on 16 vCPUs (AMD EPYC)."]}